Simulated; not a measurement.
{"formula": "CeCu4Al8", "space_group": "I4/mmm", "property": "magnetic ordering temperature, exchange couplings and magnons", "method": {"name": "r²SCAN linear response, with a classical Monte Carlo", "program": "The DFT code and UppASD 6.0.2"}, "notes": ["The spins are turned slightly, with all the electrons free to relax, and the energy is mapped on E = −Σ J e·e over pairs of unit vectors, so a positive J favours parallel spins.", "The response is on a k-mesh of 240 points, with 272 empty bands and a smearing of 0.1 eV.", "The Curie–Weiss temperature is much rougher than an ordering temperature, and can have the wrong sign where couplings compete.", "The remaining notes are on the crystal's structure and ground state.", "r²SCAN leaves the 4f electron of trivalent Ce at the Fermi level, which can make an insulator a metal. A partly filled 4f shell has several states in r²SCAN, and a calculation can end in one that is up to 0.1 eV per atom above the lowest.", "r²SCAN can give a metal moments that are too large, or that the real one lacks, and can choose the wrong order."], "caution": "Some of these results are doubtful; see the notes after them.", "structure": {"cell": {"a": 8.811, "c": 5.119}, "sites": [["Ce", "2a", 0, 0, 0], ["Cu", "8f", 0.25, 0.25, 0.25], ["Al", "8i", 0.3487, 0, 0], ["Al", "8j", 0.2785, 0.5, 0]], "relaxed_in": "r²SCAN", "starting_structure": "a calculated one from the Materials Project"}, "values": {"neel_temperature_K": null}, "ground_state": {"method": "r²SCAN", "program": "dft", "energy_above_hull_meV_per_atom": 0, "magnetic_order": "antiferromagnetic", "kind_of_order_is_decided_in_this_method": false}, "notes_on_the_results": {"notes": ["Because of the f moments of Ce, none of the figures below is given as a value.", "In this calculation it is a metal. Its spins are Ce 1.08 μB, with what they induce around them. Spin–orbit coupling is left out, and the functional describes the f moments of Ce badly, so what follows may be far from the truth.", "The chief couplings in meV, each with the first atom's number of such neighbours and how their spins lie: Ce–Ce −0.82 (2 at 5.12 Å, parallel), −0.73 (4 at 6.74 Å, parallel), −0.54 (4 at 6.74 Å, opposed), +0.03 (4 at 8.81 Å, opposed), −0.40 (4 at 9.89 Å, opposed), +0.23 (4 at 9.89 Å, parallel), −0.05 (8 at 10.19 Å, opposed).", "All of one atom's couplings add up to: Ce −0.66 meV. In such a sum each counts as positive where it favours this order. The model fades them out between 7 and 14 Å, and each sum is of the faded ones, though the chief couplings are given whole. Pairs that the crystal's symmetry relates have different couplings in this order, which no Heisenberg model on a rigid lattice would give. The couplings are therefore averaged, and then add up to: Ce −1.50 meV. In the model, parallel spins lie 2.9 meV per spin above this order, with the structure held.", "Cooled in UppASD, the model ends in another collinear order, 2.6 meV per spin below this order. In that state the Ce–Ce pairs at 6.74 Å that are parallel in this order have a mean cosine of −1.00, and the Ce–Ce pairs at 10.19 Å that are opposed in this order have a mean cosine of +1.00. That is for the averaged couplings. With those that were calculated, a small turn lowers this order's energy markedly, so a canted state or another order may lie lower.", "In a classical Monte Carlo (UppASD) the cooled state orders at 9.8 K, against 15 K in mean field. That state isn't the collinear order that was calculated. Couplings from small turns may not hold so far from the calculated order, so they suggest only that turning some spins would lower it. Moments this small change their size as they turn, which the model leaves out, so the temperatures may be wrong by a factor of two or more. The Curie–Weiss temperature is −28 K.", "The remaining notes are on the crystal's structure and ground state.", "The magnetic order is undecided, since the lowest states are too close to rank with confidence."]}, "run_times": {"this_property": ["r²SCAN single point (26 atoms, 48 k-points, spin-polarised, light settings): 24 s on 16 vCPUs (AMD EPYC).", "r²SCAN single point with exchange couplings (26 atoms, 240 k-points, spin-polarised): 14 min on 32 vCPUs (AMD EPYC).", "UppASD, classical Heisenberg Monte Carlo temperature scan with the model's ground state (2 spins and 52 couplings per cell, supercells of some thousands of spins): 24 s on 16 vCPUs (AMD EPYC).", "Together these used 7.5 vCPU-hours."]}}